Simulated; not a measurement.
{"formula": "CaBiO3", "space_group": "C2/c", "property": "band gap", "method": {"name": "HSE06, without phonons or spin–orbit coupling, but for the values that name the coupling", "program": "dft", "known_error": "In our tests on 150 semiconductors to which it gave 1 to 4 eV, HSE06 missed the measured gap by 0.3 eV on average, and was up to about 1 eV too narrow in ionic ones."}, "notes": ["HSE06's band edges were sought on its k-mesh, at points where the ground state's bands lie at or near their edges, and where its own levels pointed to a narrower gap. So a place that symmetry doesn't fix is usually taken from those bands, and is only rough.", "The change that spin–orbit coupling makes to the gap is from HSE06 made self-consistent with it.", "In our tests on 16 gaps under 4 eV, HSE06 with the coupling was 0.2 eV narrower than measured on average, and it can be 1 eV narrower in an ionic crystal.", "Coordinates of k are in the reciprocal axes of the conventional cell."], "values": {"band_gap_eV": 1.85, "gap_type": "indirect", "valence_top_at": "near k = (0, 0.54, 0)", "conduction_bottom_at": "Γ", "least_direct_gap_eV": 2.02, "least_direct_gap_at": "zone-boundary point k = (1, 0, 0)", "band_gap_with_spin_orbit_eV": 1.77, "least_direct_gap_with_spin_orbit_eV": 1.92}, "structure": {"cell": {"a": 10.481, "b": 5.914, "c": 10.019, "beta": 110.29}, "sites": [["Ca", "8f", 0.1439, 0.1821, 0.6238], ["Bi", "4c", 0.25, 0.25, 0], ["Bi", "4e", 0, 0.2913, 0.25], ["O", "8f", 0.0695, 0.2267, 0.0521], ["O", "8f", 0.1572, 0.4344, 0.8097], ["O", "8f", 0.1883, 0.057, 0.3906]], "relaxed_in": "r²SCAN", "starting_structure": "a calculated one from the Alexandria database"}, "ground_state": {"method": "r²SCAN", "program": "dft", "energy_above_hull_meV_per_atom": 39, "band_gap_eV": 1.28, "band_gap_with_spin_orbit_eV": 1.22, "magnetic_order": "none"}, "notes_on_the_results": {"notes": ["The remaining notes are on the crystal's structure and ground state.", "Another structure of this formula, one from OQMD in space group R3, lies 39 meV per atom below the crystal."]}, "run_times": {"this_property": ["HSE06 single point with band energies, 2 runs (20 atoms): 14 s (15 k-points, bands at 2 k-points) and 29 s (64 k-points, bands at 3 k-points) on 16 vCPUs (AMD EPYC).", "HSE06+SOC single point with band energies (20 atoms, 15 k-points, bands at 2 k-points): 60 s on 32 vCPUs (AMD EPYC).", "Together these used 43 vCPU-minutes."]}}